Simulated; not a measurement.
{"formula": "NaNpOsO6", "space_group": "P-31c", "property": "relaxed structure and formation energy", "method": {"name": "r²SCAN", "program": "dft", "known_error": "On compounds of Pa to Cm in our tests, with or without rVV10, it missed over 50 measured formation enthalpies by 0.07 to 0.08 eV per atom and 147 volumes by 2.2% on average."}, "notes": ["A learned potential took the relaxation's first steps, and DFT finished it. No distortion of lower symmetry was looked for, except any that an order of spins or orbitals brings, so the crystal may be unstable against one.", "The values with spin–orbit coupling rest on a further run, with no atom moved and the spins started along c. All the others leave it out. With Pa to Cm we haven't tested the coupling's effect on the formation energy against measurement, and it can differ much between functionals and between programs.", "The hull is built from a list of measured and predicted phases of these elements, in the same method. Most of those were relaxed by a learned potential and then loosely by DFT, which in a few left the potential's cell as it was.", "In our tests the cohesive energies of 22 transition metals missed by 0.4 eV per atom on average, and a compound carries its elements' errors in proportion.", "In our tests the cohesive energies of Th to Cm missed by up to 1 eV per atom.", "The formation energy is relative to bcc Na, α-Np, hcp Os and O₂ molecules.", "Our list of phases has no other structure of this formula, so none was compared.", "A partly filled 5f shell has several states in r²SCAN, and a calculation can end in one that is up to 0.1 eV per atom above the lowest, with another gap and another ranking of the magnetic orders.", "The moments on neptunium are the spins alone, without the orbital moment, which opposes the spin and is usually as large or larger. The real moments on neptunium, and their order, may be quite different, or they may vanish.", "Neptunium has no stable isotope, so this crystal is radioactive.", "The magnetic orders were compared without spin–orbit coupling, which is strong on Os, and can change which is lowest.", "r²SCAN can choose the wrong magnetic order, or give one to a crystal that really has none."], "caution": "Some of these results are doubtful; see the notes after them.", "values": {"formation_energy_eV_per_atom": -2.093, "energy_above_hull_meV_per_atom": 66, "cohesive_energy_eV_per_atom": 5.49, "band_gap_eV": 0.71, "gap_is_direct": false, "least_direct_gap_eV": 0.93, "density_g_per_cm3": 7.31, "volume_Å3_per_atom": 13.78, "magnetic_order": "antiferromagnetic", "kind_of_order_is_decided_in_this_method": false, "net_moment_μB_per_formula_unit": 0.0, "formation_energy_with_spin_orbit_eV_per_atom": -2.122, "band_gap_with_spin_orbit_eV": 0.68, "dimensions_of_bonding": 3, "is_polar": false, "nearest_neighbours_Å": {"Os–O": 1.95, "Np–O": 2.08, "Na–O": 2.41}, "neighbours": {"Na": "6 O at 2.41 Å [NaO₆ octahedron]", "Np": "6 O at 2.08 Å [NpO₆ octahedron, angles 77 to 97°]", "Os": "6 O at 1.95 Å [OsO₆ octahedron, angles 83 to 94°]", "O": "1 Os at 1.95 Å, 1 Np at 2.08 Å and 1 Na at 2.41 Å"}, "shortest_distances_of_other_pairs_Å": {"Np–Os": 3.1, "Na–Np": 3.97, "Na–Os": 3.97}, "lowest_mixture_of_other_formulas": [{"formula": "Na2Np2O7", "space_group": "C2/m", "share_of_atoms": 0.611, "formation_energy_eV_per_atom": -2.841, "structure_is_by_analogy": true}, {"formula": "Os2O5", "space_group": "C2/c", "share_of_atoms": 0.389, "formation_energy_eV_per_atom": -1.088, "structure_is_from": "OQMD"}], "energy_above_that_mixture_meV_per_atom": 66}, "structure": {"cell": {"a": 5.371, "c": 9.933}, "sites": [["Na", "2b", 0, 0, 0], ["Np", "2c", "1/3", "2/3", 0.25], ["Os", "2d", "2/3", "1/3", 0.25], ["O", "12i", 0.0179, 0.3708, 0.6437]], "relaxed_in": "r²SCAN", "before_relaxation": {"source": "a calculated one from the Alexandria database", "space_group": "P-31c", "cell": {"a": 5.417, "c": 10.276}, "sites": [["Na", "2b", 0, 0, 0], ["Np", "2c", "1/3", "2/3", 0.25], ["Os", "2d", "2/3", "1/3", 0.25], ["O", "12i", 0.0181, 0.3726, 0.6456]]}}, "notes_on_the_results": {"notes": ["Through its 6 O, Na shares corners with 6 Np and 6 Os. Through its 6 O, Np shares edges with 3 Os, and corners with 6 Na. Through its 6 O, Os shares edges with 3 Np, and corners with 6 Na.", "The magnetic order is undecided, since the lowest states are too close to rank with confidence.", "The gap depends on the order: in r²SCAN and on the same k-points, another state, with a net moment of 4.0 μB per formula unit, has a gap that is 0.06 eV narrower.", "The band gap is indirect, from A to M. The least direct gap lies at a point near k = (0.34, −0.17, 0.14). r²SCAN puts the filled 5f levels of neptunium too high and the empty ones too low, so the real gap may be much wider than r²SCAN's, as it was by 1.5 to 2 eV in our tests of three dioxides. Here k is in the reciprocal axes of the conventional cell."]}, "run_times": {"relaxation_and_ground_state": ["The learned potential PET-OMat, first guess at the structure, which DFT may not use (18 atoms): 6 s on 4 vCPUs (AMD EPYC).", "r²SCAN single point, 11 runs (18 atoms): from 16 s (75 k-points, light settings) to 83 s (75 k-points, spin-polarised, light settings) on 4 vCPUs (Intel Xeon), summing to 9.3 min.", "r²SCAN single point, 28 runs (spin-polarised): from 27 s (18 atoms, 196 k-points) to 4.2 min (72 atoms, 24 k-points, light settings) on 16 vCPUs (Intel Xeon), summing to 35 min.", "r²SCAN relaxation, 2 runs (spin-polarised): 59 s (18 atoms, 75 k-points, 6 steps) and 4.2 min (36 atoms, 54 k-points, 8 steps) on 16 vCPUs (Intel Xeon).", "r²SCAN single point with band energies, 4 runs (18 atoms, spin-polarised): from 42 s (75 k-points, bands at 13 k-points) to 1.9 min (192 k-points, bands at 72 k-points) on 16 vCPUs (Intel Xeon), summing to 5.0 min.", "r²SCAN+SOC single point with band energies (18 atoms, 75 k-points, bands at 13 k-points): 2.6 min on 16 vCPUs (Intel Xeon).", "Together these used 13 vCPU-hours."]}}